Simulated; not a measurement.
{"step": "HCOOH* → HCO* + OH*", "covered_by": "dmbd*, 2 in the cell, or 1.3 a nm²", "abbreviations": {"dmbd": "2,3-dimethylbutadiene, C6H10"}, "face": "Ru(0001)", "about": "Part of a network of reactions for the thermal atomic layer deposition of Ru on itself. The slab was cut from the crystal at rev-vdW-DF2's lattice (a = 2.711, c = 4.276 Å), and is 6.4 Å thick, with its lowest 50% of atoms held. In rev-vdW-DF2's tests of this slab with Cl, CO and an adatom, a finer k-mesh than the energies' moved an energy of adsorption by up to 0.01 eV (0.5%), a wider cell (where the site was the same) by 0.01 eV (0.6%), and more held layers by 0.07 eV (3.3%), where the percentages are of those energies' mean size.", "method": "Plane-wave PAW DFT in our DFT code. rev-vdW-DF2 made the structures and vibrations, from starts that learned potentials proposed, and r²SCAN+rVV10, optB88-vdW and RPBE are single points on those structures. optB88-vdW is close kin to rev-vdW-DF2, so their agreement shows little. RPBE has no dispersion, so it binds large fragments too weakly, to the slab and to each other. A star marks what is adsorbed. Energies are electronic, with no zero-point energy unless they say so. PET-MAD ran with D3 dispersion. The slab is Ru100, with its lowest 50 atoms held, in a cell of 1.59 nm² by 25 Å, with a dipole correction. Its k-mesh is 2×2 shifted for structures and 3×3 shifted for energies, which are extrapolated from a Gaussian smearing of 0.2 eV. Each energy had a search for lower electronic states. rev-vdW-DF2's also tested for a magnet, and the other methods have spin only where it found one. In a bond or a structure the slab's atoms are marked (s) and the layer's (l), and z is from the slab's highest atom under the layer alone. Atoms count as bonded within 1.22 times the sum of their covalent radii plus 0.1 Å, and hollows of different stacking aren't told apart. Wavenumbers are with the slab held still, so by the reduced mass the stretch of a bond to one of its atoms is too low, by up to about half where that atom is much the lighter. The layer is held still too, so the stretch of a heavy atom's bond to one of its light atoms can be several times too low. The layer's copies are spectators, and whatever the equation names is added to them. Every structure has that same count, which stay whole on the slab but are arranged anew, and its energy is taken against the layer alone, as its own search arranged it, which needn't be the lowest way. What is added can squeeze the spectators into the rest of a small cell, which can cost more than on a wide face at this coverage. Only a metal atom that is added, bare or in a complex, may bond to spectators, and not if one of its ligands is their like. Any other bond to one counts as another species, and so as another step. Whether such a layer would form, or last at a process's temperature, isn't tested here. Each reactant and product is at its lowest found, in a cell of its own with the whole layer.", "the_layer_alone_in_rev-vdW-DF2": {"copies_by_their_bonds": {"C to 1 Ru (×2); C to 2 Ru; C to 3 Ru; H to 1 Ru (×2)": 1, "C to 1 Ru (×3); C to 3 Ru": 1}}, "search": "The learned potential PET-MAD began 18 scans and 40 guesses with the bonds half made, tried tops in 64 further arrangements of the spectators, and refined the lowest. DFT tried 3 of its lowest paths, and a lower one may exist. Moves between sites, of the spectators too, are taken to be faster than the step.", "known_errors": ["Against 15 barriers of small molecules on Ru, Rh, Ir and NiAl, derived from measurements (three are those of functionals that match molecular beams, one of them RPBE), the mean absolute error was 0.41 eV (46% of the mean size) in rev-vdW-DF2, 0.50 (55%) in r²SCAN+rVV10, 0.35 (39%) in optB88-vdW and 0.16 (18%) in RPBE. On average rev-vdW-DF2 put the 7 from the gas 0.56 eV (77%) too low, the 5 splittings on the surface 0.29 eV (31%) too low and the 3 recombinations 0.28 eV (22%) too high. In rev-vdW-DF2, 29 differences between them of over 0.2 eV (0.87 on average) were 58% off, and 86% had the right sign. So rev-vdW-DF2 missed our pass mark (0.2 eV and 25%, with differences under 50% off and 85% right in sign). RPBE met it. Trends between faces are barely tested. No measured case had a halogen, a precursor or a large ligand, or was on Mo or a silicide.", "That check is of clean faces. Among spectators only two values were checked, water's binding among O on Ru and CO's barrier to burning among O on Rh (with 0.44 of a layer, against the measured 0.5), and the mean absolute error was 0.18 eV (20% of the mean size) in rev-vdW-DF2, 0.33 (37%) in r²SCAN+rVV10, 0.18 (21%) in optB88-vdW and 0.27 (30%) in RPBE. These are too few for a pass.", "A lower arrangement may exist. A fragment that is no step's reactant has seldom had such a start.", "Of 161 random states and tops on covered faces, a search twice as long from another seed found one lower by over 0.1 eV for 29 (18%), by 1.12 eV at most, and only a higher one for 25. It found one for 1 of the 2 that had none.", "In 14 random cases with no spin in the narrower cells, VASP's r²SCAN+rVV10 gave the saddles' heights over their two ends within 0.008 eV of this program's on average (1.0% of their mean size), and 0.04 eV at worst."], "outcome": "The top is a saddle that was converged on DFT's forces, with a negative curvature along its mode. DFT relaxations from its two sides gave the structures before and after it. Those could stop at 0.05 eV/Å, so either may be a shelf and no true minimum.", "top_above_the_reactants_eV": {"covered": {"rev-vdW-DF2": 0.2, "r²SCAN+rVV10": 0.13, "optB88-vdW": 0.11, "RPBE": 0.57, "range": "0.46 eV, 182% of their mean size (0.09 eV without RPBE)"}, "clean": {"rev-vdW-DF2": 0.26, "r²SCAN+rVV10": 0.23, "optB88-vdW": 0.25, "RPBE": 0.57}}, "top_above_the_free_molecule_eV": {"covered": {"rev-vdW-DF2": -0.62, "r²SCAN+rVV10": -0.85, "optB88-vdW": -0.68, "RPBE": 0.43, "range": "1.28 eV, 198% of their mean size (0.23 eV without RPBE)", "signs": "differ, but only by RPBE's"}, "clean": {"rev-vdW-DF2": -0.58, "r²SCAN+rVV10": -0.79, "optB88-vdW": -0.61, "RPBE": 0.38}}, "top_above_the_products_eV": {"covered": {"rev-vdW-DF2": 0.61, "r²SCAN+rVV10": 0.63, "optB88-vdW": 0.59, "RPBE": 0.6, "range": "0.04 eV, 7% of their mean size (0.04 eV without RPBE)"}, "clean": {"rev-vdW-DF2": 0.77, "r²SCAN+rVV10": 0.88, "optB88-vdW": 0.71, "RPBE": 0.62}}, "reaction_energy_eV": {"covered": {"rev-vdW-DF2": -0.41, "r²SCAN+rVV10": -0.5, "optB88-vdW": -0.48, "RPBE": -0.03, "range": "0.47 eV, 132% of their mean size (0.09 eV without RPBE)", "signs": "too near zero to tell"}, "clean": {"rev-vdW-DF2": -0.51, "r²SCAN+rVV10": -0.65, "optB88-vdW": -0.46, "RPBE": -0.05}}, "rise_of_the_top_from_the_clean_face_eV": {"rev-vdW-DF2": -0.05, "r²SCAN+rVV10": -0.06, "optB88-vdW": -0.07, "RPBE": 0.05, "range": "0.12 eV, of values near zero (0.02 eV without RPBE)", "signs": "differ, but only by RPBE's"}, "rates": {"about": "By transition-state theory, at kT/h over the highest in free energy of the top and the two sides, with no tunnelling, diffusion or count of equivalent paths. Where two fragments meet, a constant is per site, and is to be multiplied by both coverages. The adsorbate's atoms vibrate harmonically on a rigid slab, with imaginary modes and those under 50 cm⁻¹ raised to that, which understates the entropy of what is loosely bound. They leave out the layer's own vibrations and the entropy of its arrangements.", "°C": [200, 300, 400], "forward": {"rev-vdW-DF2_zero_point_change_to_the_top_eV": -0.06, "rev-vdW-DF2_prefactor_over_the_top_at_300_°C_per_s": "1.1e+12", "log10_rate_constant_per_s": {"rev-vdW-DF2": [10.5, 10.8, 11.0], "r²SCAN+rVV10": [11.2, 11.4, 11.6], "optB88-vdW": [11.5, 11.6, 11.7], "RPBE": [6.6, 7.6, 8.3], "range": [4.9, 4.0, 3.4], "range_without_RPBE": [1.0, 0.8, 0.7]}}, "backward": {"rev-vdW-DF2_zero_point_change_to_the_top_eV": 0.03, "rev-vdW-DF2_prefactor_over_the_top_at_300_°C_per_s": "3.0e+12", "log10_rate_constant_per_s": {"rev-vdW-DF2": [5.6, 6.8, 7.6], "r²SCAN+rVV10": [5.4, 6.6, 7.5], "optB88-vdW": [5.9, 7.0, 7.8], "RPBE": [5.8, 6.9, 7.7], "range": [0.5, 0.4, 0.3], "range_without_RPBE": [0.5, 0.4, 0.3]}}, "from_the_gas": {"about": "Of an ideal gas that is trapped at every collision, and then either leaves or takes this step, on 15 sites a nm². It assumes a free way to where the path begins, which may be a ready hole in the layer, so the real chance may be orders of magnitude lower.", "collisions_per_site_and_s_at_10_Pa": [12000.0, 11000.0, 10000.0], "log10_chance_per_collision_if_the_way_in_is_free": {"rev-vdW-DF2": [0.0, 0.0, -0.1], "r²SCAN+rVV10": [0.0, 0.0, 0.0], "optB88-vdW": [0.0, 0.0, -0.1], "RPBE": [-9.0, -8.1, -7.5], "range": [9.0, 8.1, 7.5], "range_without_RPBE": [0.0, 0.0, 0.1]}}}, "in_rev-vdW-DF2": {"apart": {"HCOOH*": "O to 1 Ru", "HCO*": "C to 2 Ru; O to 1 Ru", "OH*": "O to 2 Ru"}, "along_the_path": {"before": {"eV_against_the_top_on_the_structures_mesh": -0.19, "parting_C2–O4_Å": 1.51, "bonded": "O to 1 Ru (×2); C to 1 Ru"}, "top": {"eV_against_the_top_on_the_structures_mesh": 0.0, "parting_C2–O4_Å": 1.97, "bonded": "O to 1 Ru (×2); C to 1 Ru"}, "after": {"eV_against_the_top_on_the_structures_mesh": -0.64, "parting_C2–O4_Å": 3.5, "bonded": "O to 1 Ru; C to 1 Ru; O to 2 Ru"}}, "at_the_top": {"bonds_to_the_slab_Å": {"O1–Ru(s)": [2.12], "C2–Ru(s)": [2.07], "O4–Ru(s)": [2.08]}, "own_bonds_Å": {"O1–C2": 1.29, "C2–H3": 1.11, "O4–H5": 0.98}, "bader_charge_e": -0.82, "bader_charges_e": {"O1": -1.1, "C2": 0.68, "H3": 0.06, "O4": -0.97, "H5": 0.52}, "work_function_eV": {"the_layer_alone": 4.05, "with_it": 4.02}, "wavenumbers_cm-1": "284i 119 145 206 361 373 399 501 607 718 905 1180 1258 2901 3593", "to_the_nearest_spectators_Å": ["O1–H(l) 2.31", "H5–H(l) 2.62"], "structure_Å": "O1 0.00 0.00 1.94; C2 -0.90 0.91 1.83; H3 -1.16 1.47 2.76; O4 -2.55 -0.17 1.94; H5 -2.22 -0.95 2.42; Ru(s) 0.24 -0.53 -0.10; Ru(s) -1.14 1.78 -0.04; Ru(s) -2.52 -0.55 -0.10; H(l) 1.76 -1.03 3.03; H(l) -0.79 -3.06 1.84"}}, "notes": ["Some of the clean face's values are from a cell of another width."], "doubts": ["The barrier to getting through the layer from the gas has no estimate here, and may be what limits this step.", "Some of these results are doubtful; see the notes after them."], "notes_on_the_results": {"doubts": ["In rev-vdW-DF2 3 of 4 starts of HCO* didn't stay as they were. The lowest of those became CO* + H*, 1.16 eV below the given state, which may be short-lived.", "In rev-vdW-DF2 2 of 5 starts of HCO* on the clean face didn't stay as they were. The lowest of those became CO* + H*, 1.00 eV below the given state, which may be short-lived."]}, "run_times": ["a search for a fragment's layers with the learned potential PET-MAD (212 atoms): 4,407 s on 16 vCPUs (AMD EPYC).", "anneals by molecular dynamics, and relaxations with a learned potential, and not DFT (132 atoms): 113 s on one shared H100.", "relaxations with a learned potential, and not DFT (132 atoms): 1 s on one shared H100.", "rev-vdW-DF2 relaxation of a slab in our DFT code, 4 runs (132 atoms): 158 to 423 s each on 16 vCPUs (AMD EPYC).", "a run of our DFT code that needed more memory (132 atoms): 815 s on 16 vCPUs (AMD EPYC).", "rev-vdW-DF2 single point on a slab in our DFT code, with a search for lower electronic states (132 atoms): 463 s on 32 vCPUs (AMD EPYC).", "a search for a fragment's poses with the learned potential PET-MAD (105 atoms): 618 s on 16 vCPUs (AMD EPYC).", "a search for a step's saddles with the learned potential PET-MAD, 2 runs (105 to 137 atoms): 1,535 to 1,603 s each on 16 vCPUs (AMD EPYC).", "a search for a fragment's poses among spectators with the learned potential PET-MAD (137 atoms): 531 s on 16 vCPUs (AMD EPYC).", "rev-vdW-DF2 search for a saddle and its ends in our DFT code, with the learned potential PET-MAD choosing the steps (137 atoms): 2,725 s on 16 vCPUs (Intel Xeon).", "r²SCAN+rVV10 single point on a slab in our DFT code, with a search for lower electronic states, 2 runs (132 to 137 atoms): 349 to 377 s each on 16 vCPUs (AMD EPYC).", "optB88-vdW single point on a slab in our DFT code, with a search for lower electronic states, 2 runs (132 to 137 atoms): 102 to 349 s each on 16 vCPUs (AMD EPYC, Intel Xeon).", "RPBE single point on a slab in our DFT code, with a search for lower electronic states, 2 runs (132 to 137 atoms): 101 to 103 s each on 16 vCPUs (AMD EPYC).", "rev-vdW-DF2 single point on a slab in our DFT code, with a search for lower electronic states, 2 runs (132 to 137 atoms): 83 to 1,703 s each on 16 vCPUs (AMD EPYC, Intel Xeon).", "rev-vdW-DF2 force constants of an adsorbate by finite differences in our DFT code (137 atoms): 1,288 s on 16 vCPUs (AMD EPYC)."]}